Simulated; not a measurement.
{"formula": "K2HoErTe4", "space_group": "P2/m", "property": "band gap", "method": {"name": "HSE06, without phonons or spin–orbit coupling, but for the values that name the coupling", "program": "our DFT code", "known_error": "In our tests on six semiconductors with 4f electrons in the core, HSE06's gap was narrower than the measured one, mostly an edge of absorption, by 0.35 eV on average and by up to 0.6."}, "notes": ["Real 4f levels can lie within the gap, and absorb light below it.", "Coordinates of k are in the reciprocal axes of the conventional cell.", "The remaining notes are on the crystal's structure and ground state.", "Ho and Er are calculated as trivalent, with their 4f electrons held in the core, so those moments and levels are left out. Their PAW files are pslibrary's, regenerated with an added f projector that was set by agreement with VASP.", "The ground state's values with spin–orbit coupling are our DFT code's without it, plus the changes that VASP finds in r²SCAN, since our DFT code can't add it with our PAW files that hold 4f electrons in the core."], "caution": "The crystal's structure or ground state is in some doubt; see the notes after the results.", "structure": {"cell": {"a": 7.67, "b": 4.427, "c": 8.491, "beta": 107.54}, "sites": [["K", "1a", 0, 0, 0], ["K", "1e", 0.5, 0.5, 0], ["Ho", "1f", 0, 0.5, 0.5], ["Er", "1g", 0.5, 0, 0.5], ["Te", "2m", 0.2377, 0, 0.7102], ["Te", "2n", 0.2641, 0.5, 0.2902]], "relaxed_in": "r²SCAN+rVV10", "starting_structure": "a calculated one from the Alexandria database"}, "values": {"band_gap_eV": 1.93, "gap_type": "direct", "valence_top_at": "Γ", "conduction_bottom_at": "Γ", "least_direct_gap_eV": 1.93, "band_gap_with_spin_orbit_eV": 1.62, "least_direct_gap_with_spin_orbit_eV": 1.62}, "ground_state": {"method": "r²SCAN+rVV10", "program": "our DFT code", "energy_above_hull_meV_per_atom": 0, "band_gap_eV": 1.57, "band_gap_with_spin_orbit_eV": 1.26, "magnetic_order_without_4f_moments": "none"}, "notes_on_the_results": {"notes": ["The conduction bands are as low at the zone-boundary point k = (0.5, 0.5, −0.5), to within 0.01 eV.", "The gap with spin–orbit coupling is HSE06's, less the 0.31 eV that the coupling takes from the gap in VASP's r²SCAN on this structure. That is only an estimate, and may be too wide, since VASP's band edges weren't searched for. The least direct gap with it is estimated in the same way. The coupling can't be added in our DFT code, since our PAW files with 4f electrons in the core are only scalar-relativistic.", "The remaining notes are on the crystal's structure and ground state.", "The ground state's band edges weren't searched for again with spin–orbit coupling, so its gap with that may be too wide."]}, "run_times": {"this_property": ["Our DFT code, HSE06 single point with band energies (8 atoms, 45 k-points, bands at 4 k-points): 4.2 min on 16 vCPUs (Intel Xeon)."]}}